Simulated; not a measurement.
{"formula": "SrMg2O3", "space_group": "Immm", "property": "surface energy and band edges", "of": {"face": "(0 0 1)", "terminations": ["SrO, with Mg at 2.00 Å beneath it as cut", "Mg, with O at 0.12 Å beneath it as cut"]}, "method": {"name": "r²SCAN on a slab, with HSE06 for the band edges that are marked so", "program": "dft", "known_error": "In our tests on ten faces, ionisation energies were on average 0.4 eV off in HSE06 and 0.8 in r²SCAN, and up to 1.1 and 1.7 too low (MgO), and seven faces' affinities 0.3 and 0.4 eV off on average, and up to 0.9 and 1.2; the surface energy is untested."}, "notes": ["The band edges are the crystal's own, and leave out the face's states in the gap, which either side may hold.", "The cut breaks 14.4 Sr–O (2.71 Å) and 7.2 Mg–O (2.00 Å) bonds per nm², for the two new faces together.", "The slab's two sides differ, so its energy and stress are their means, and any pair of numbers is in the order of the terminations.", "The slab is bare and stoichiometric. A learned potential (PET-OMat) chose its cut and starting positions, from which r²SCAN relaxed it, with its middle held. A reconstruction may have been missed.", "The remaining notes are on the crystal's structure and ground state.", "The gap in r²SCAN is typically 20 to 30% too narrow, by our tests."], "caution": "Some of these results are doubtful; see the notes after them.", "values": {"mean_surface_energy_J_per_m2": 1.17, "ionisation_energy_eV": [4.06, 4.62], "electron_affinity_eV": [-0.03, 0.53], "ionisation_energy_hse06_eV": [4.72, 5.29], "electron_affinity_hse06_eV": [-0.26, 0.31], "filled_surface_states_above_valence_top_eV": 0.49, "empty_surface_states_below_conduction_bottom_eV": 0.92, "mean_tensile_surface_stress_averaged_over_directions_N_per_m": 1.9, "outer_atoms_move_out_from_slab_middle_A": [{"Sr": -0.03, "O": 0.01}, {"Mg": -0.12}]}, "structure": {"cell": {"a": 3.354, "b": 4.139, "c": 10.55}, "sites": [["Sr", "2a", 0, 0, 0], ["Mg", "4i", 0, 0, 0.3104], ["O", "2c", 0.5, 0.5, 0], ["O", "4j", 0.5, 0, 0.2014]], "relaxed_in": "r²SCAN", "starting_structure": "a calculated one from the Open Quantum Materials Database", "slab": {"atoms": 24, "thickness_A": 21.1, "surface_cell": {"a": 3.35, "b": 4.14, "gamma": 90.0}}}, "ground_state": {"method": "r²SCAN", "program": "dft", "energy_above_hull_meV_per_atom": 70, "magnetic_order": "none"}, "notes_on_the_results": {"notes": ["The lowest of the face's empty states lies only 0.89 eV under the lower of the two vacuum levels. If it's on that side, it may reach well outside the face.", "The remaining notes are on the crystal's structure and ground state.", "The crystal's relaxation began in space group Pmmn with 12 atoms in the primitive cell, and ended within 0.03 Å of the higher symmetry of space group Immm."]}, "run_times": {"this_property": ["The learned potential PET-OMat, first guess at the structure, which DFT may not use (6 atoms): 9 s on 4 vCPUs (AMD EPYC).", "The learned potential PET-OMat, screening and relaxations of candidate slabs, 3 runs (at most 128 atoms): from 49 s (1 face) to 4.0 min (13 faces) on 16 vCPUs, summing to 5.6 min.", "r²SCAN relaxation in a fixed cell (30 atoms, 10 k-points, cell with vacuum, 5 steps): 12 s on 16 vCPUs (Intel Xeon).", "r²SCAN single point, 4 runs: from 3 s (6 atoms, 150 k-points) to 22 s (30 atoms, 12 k-points, cell with vacuum) on 4 vCPUs (AMD EPYC), summing to 41 s.", "r²SCAN relaxation in a fixed cell, 4 runs (cell with vacuum): from 12 s (24 atoms, 20 k-points, 3 steps) to 27 s (72 atoms, 9 k-points, 3 steps) on 16 vCPUs (AMD EPYC), summing to 81 s.", "r²SCAN relaxation in a fixed cell (18 atoms, 20 k-points, cell with vacuum, 3 steps): 19 s on 4 vCPUs (AMD EPYC).", "r²SCAN single point, 6 runs (cell with vacuum): from 11 s (18 atoms, 12 k-points) to 41 s (48 atoms, 12 k-points) on 4 vCPUs (AMD EPYC), summing to 2.3 min.", "r²SCAN single point, 3 runs (cell with vacuum): from 11 s (48 atoms, 6 k-points) to 33 s (72 atoms, 12 k-points) on 16 vCPUs (AMD EPYC), summing to 68 s.", "r²SCAN single point with band energies, 3 runs (cell with vacuum): from 15 s (24 atoms, 30 k-points, bands at 44 k-points) to 69 s (72 atoms, 12 k-points, bands at 29 k-points) on 16 vCPUs (AMD EPYC), summing to 1.9 min.", "r²SCAN single point with band energies, 2 runs (6 atoms, bands at 1 k-point): 5 s (72 k-points) and 5 s (135 k-points) on 4 vCPUs (AMD EPYC).", "HSE06 single point with band energies (6 atoms, 72 k-points, bands at 1 k-point): 7 s on 16 vCPUs (AMD EPYC).", "HSE06 single point, 3 runs (cell with vacuum): from 15 s (18 atoms, 12 k-points) to 58 s (48 atoms, 6 k-points) on 16 vCPUs (AMD EPYC), summing to 1.8 min.", "Together these used 3.5 vCPU-hours.", "These runs were for 3 cuts of its faces together."]}}